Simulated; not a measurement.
{"formula": "Hf2Au", "space_group": "I4/mmm", "property": "relaxed structure and ground state", "method": {"name": "PBE", "program": "VASP 6.6.1", "in_general": "The crystal is relaxed with density functional theory in VASP, a plane-wave PAW code, using PBE, a GGA functional, with spin. DFT starts from a learned potential's guess (PET-MAD or PET-OMat) where that lies near the starting structure, and from the starting structure too where the guess goes far. A few collinear magnetic orders are tried wherever a moment survives, and the relaxation keeps the starting symmetry unless such an order lowers it. All this is at 0 K, for perfectly ordered crystals, without zero-point energy, spin–orbit coupling, a Hubbard U or long-range dispersion forces. VASP gives the energies, forces and stresses, and our own optimiser moves the atoms and the cell, with the stress corrected for the finite cutoff."}, "structure": {"cell": {"a": 3.248, "c": 11.715}, "sites": [["Hf", "4e", 0, 0, 0.3376], ["Au", "2a", 0, 0, 0]], "relaxed_in": "PBE", "starting_structure": "a measured one from the Crystallography Open Database", "before_relaxation": {"space_group": "I4/mmm", "cell": {"a": 3.231, "c": 11.606}, "sites": [["Hf", "4e", 0, 0, 0.34], ["Au", "2a", 0, 0, 0]]}}, "values": {"volume_Å3_per_atom": 20.59, "density_g_per_cm3": 14.89, "formation_energy_eV_per_atom": -0.441, "band_gap_eV": 0.0, "magnetic_order": "none"}, "measured": ["Measured at an unlisted temperature: a = 3.231 Å and c = 11.606 Å (Transactions of the Metallurgical Society of AIME 224, 195, 1962; COD 1510176). The relaxed volume is 2.0% larger. In the measured cell, the relaxed fractional coordinates put every atom within 0.03 Å of its measured place."], "notes_on_the_results": {"notes": ["Relaxed Hf₂Au: space group I4/mmm, 3 atoms in the primitive cell, 20.59 Å³ per atom, 14.89 g/cm³", "Neighbours: Hf has 4 Au at 2.98 Å and 8 Hf (4 at 3.08 and 4 at 3.25 Å) [cuboctahedron]. Au has 8 Hf at 2.98 Å and 4 Au at 3.25 Å [cuboctahedron].", "Formation energy: −0.441 eV per atom, from hcp Hf (space group P6_3/mmc) and fcc Au (space group Fm-3m).", "Magnetism: no moments. No lower state came from starting with parallel spins.", "Band gap (PBE): none, so it is a metal. The density of states at the Fermi level, averaged over about 0.1 eV, is 0.37 per eV per atom."]}, "run_times": {"this_calculation": ["VASP, PBE single point, 3 runs (3 atoms, light settings): from 8 s (400 k-points) to 21 s (400 k-points, spin-polarised) on 16 vCPUs (Intel Xeon), summing to 43 s.", "The learned potential PET-OMat, finite-difference Hessian to precondition DFT's relaxation, 2 runs (3 atoms): 11 to 13 s each on 4 vCPUs (Intel Xeon).", "VASP, PBE relaxation, 2 runs (3 atoms): 21 s (400 k-points, 2 steps) and 51 s (1,728 k-points, 3 steps) on 16 vCPUs.", "VASP, PBE single point with band energies (3 atoms, 800 k-points, bands at 172 k-points): 26 s on 16 vCPUs (Intel Xeon).", "Together these used 39 vCPU-minutes."]}}